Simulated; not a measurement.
{"formula": "SrRuZn3", "space_group": "C2/m", "property": "Bader charges", "method": {"name": "r²SCAN, with Bader's analysis of the density", "program": "our DFT code", "known_error": "In our tests on over 100 crystals, our DFT code's and VASP's mean charges of an element differed by 0.01 e in the median, and by about 0.3 e at most, in perchlorates, where our DFT code's match a calculation with all the electrons."}, "notes": ["Sites are numbered by element in the order of the structure's list, and are given only where an element's atoms differ by 0.05 e or more.", "A Bader charge is not an oxidation state: in a salt it's usually smaller, and in an alloy it also counts how the atoms share the space.", "Our own script averages the atoms' charges, and gives any maximum of the density on a bond between two like atoms of a non-metal or metalloid to those atoms.", "Electrons between the atoms, as in an electride, count as an atom's unless the density has a maximum there."], "values": {"mean_charges_e": {"Sr": 1.33, "Ru": -0.89, "Zn": -0.15}, "charges_of_unlike_sites_e": {"Zn1": -0.12, "Zn2": -0.19, "Zn3": -0.13}, "mean_basin_volumes_Å3": {"Sr": 19.4, "Ru": 22.5, "Zn": 18.5}}, "structure": {"cell": {"a": 12.256, "b": 6.229, "c": 5.115, "beta": 93.2}, "sites": [["Sr", "4i", 0.1475, 0, 0.4981], ["Ru", "4i", 0.3935, 0, 0.1942], ["Zn", "4e", 0.25, 0.25, 0], ["Zn", "4g", 0, 0.1985, 0], ["Zn", "4i", 0.4008, 0, 0.6829]], "relaxed_in": "r²SCAN", "starting_structure": "a calculated one from the Alexandria database"}, "ground_state": {"method": "r²SCAN", "program": "our DFT code", "energy_above_hull_meV_per_atom": 43, "magnetic_order": "none"}, "run_times": {"this_property": ["Our DFT code, r²SCAN single point with Bader charges (10 atoms, 448 k-points): 21 s on 16 vCPUs (AMD EPYC)."]}}